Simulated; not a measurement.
{"material": "amorphous SiO₂/largely crystalline HfO₂ with an oxide layer of 75% Sc and 25% Bi", "family": "dipole layers between amorphous silica and largely crystalline hafnia", "design": {"dopant": "Bi", "codopant": "Sc", "share": 75}, "added_cations_1e14_per_cm2": {"Bi": 1.81, "Sc": 5.44}, "method": "Learned potentials made this structure. NEP89 quenched the two films, and PET-MAD relaxed them, and then, with every mass set to 25 u, melted the middle of the stack at 5000 K, held it at 3200 K for 4.5 ps, cooled it to 1400 K in 9 ps and then to 100 K, and relaxed it. r²SCAN at 500 eV (PAW, Γ point, dipole correction) then relaxed it for up to 12 steps, towards 0.12 eV/Å. Atoms tagged 0 stayed where the potentials put them, and those tagged 2 moved as one body. The undoped stacks' and crystalline oxides' values were calculated beforehand in the DFT code, with the same PAW files. A threshold shift is the vacuum step of a blank, which is the same stack with a layer of HfO₂, less this stack's.", "check_against_measurements": "This method missed its check: for six elements, differences between mean shifts were 0.32 V off, where 0.25 was allowed and predicting no change gives 0.44. That supports a large change's direction, and not its size. The other quantities are unchecked. No measured shift was compared for Bi. Measured with Sc alone, in other stacks: −0.05 V for a whole film of its oxide, with fixed charge taken out (Adachi et al., ECS Transactions 11(4), 157, 2007).", "limits": "There is no silicon channel, gate metal or fixed charge, and the layer was put at the interface by hand. The potentials have no explicit long-range electrostatics. PET-MAD's energies favour large dipoles more than r²SCAN's do, so it probably exaggerates differences between layers. The slab's free faces can set its gap. The melt's height is fixed by an assumed volume for each oxide, which the added thickness mostly repeats.", "note": "This is one small glass. Its step scatters from glass to glass by 0.6 to 1.2 V, depending on the layer, so only the mean of many is a prediction. A state's shares are as the DFT code divides it among the atoms, and another division would give other shares.", "zero_of_the_shifts": "The blank only adds HfO₂ to HfO₂, which should shift nothing, yet its vacuum step lies 0.26 ± 0.05 V from that of the stack with no layer, for an unknown cause. So the zero of these shifts is unsure by about that much, and those from the blank were mostly more negative than the measured ones.", "threshold_shift_of_all_cells_V": {"mean": -0.292, "standard_error": 0.066, "cells": 126, "mean_from_the_stack_with_no_layer": -0.022}, "r2SCAN": {"vacuum_step_hafnia_less_silica_eV": -0.405, "slab_gap_eV": 3.083, "highest_filled_state_shares": {"Si": 0.0, "O": 0.96, "Hf": 0.04, "Sc": 0.0, "Bi": 0.0}, "lowest_empty_state_shares": {"Si": 0.02, "O": 0.42, "Hf": 0.05, "Sc": 0.06, "Bi": 0.46}, "threshold_shift_V": -1.448, "largest_force_left_eV_per_angstrom": 1.172, "dopants": {"Bi": {"effective_coordination_number": 3.06, "oxygen_bond_angstrom": 2.149, "share_of_its_oxygens_on_Si": 0.43, "share_of_its_oxygens_on_Hf": 0.57}, "Sc": {"effective_coordination_number": 5.09, "oxygen_bond_angstrom": 2.081, "share_of_its_oxygens_on_Si": 0.42, "share_of_its_oxygens_on_Hf": 0.69}}, "Si_O_Si_bridges": 41, "oxygens_on_one_Si": 14, "O_O_bonds": 0}, "structure_from_the_learned_potentials": {"cell_angstrom": [10.5, 10.5, 29.0], "elements": "Si Si Si O O O O O Si O O O O O O O O O Si O Si O O O Si O O O O O Si O Si O O Si Si O Si Si Si O O O Si O O O Si O O Si O Si Si O O O O O O O O Si O O O Si Si O Si Si Hf O O Hf Hf O Hf O O O O O O Hf O Hf O Hf Hf O O Hf Hf O O O O Hf O O Hf O O O O Hf Hf Hf O Hf O O O O O Hf O O O O O Hf O Hf Hf O Hf O O O Hf O Hf O O O O O Hf O O O O Sc O Bi Sc O Bi Sc O O O Sc O O Sc O O O O Sc", "tags": "10100011001001011011010010101011010110001111011001101101000110010101100012212221222112122222121212221112112111221111212111212122111122222121112111111111111111111111", "positions_angstrom": [[3.399, 1.012, 11.002], [5.356, 6.507, 6.002], [5.582, 1.516, 9.29], [4.18, 5.397, 5.842], [1.628, 4.806, 5.77], [1.114, 8.47, 7.936], [4.587, 2.004, 10.493], [6.612, 6.32, 11.653], [8.049, 5.33, 6.214], [6.78, 2.412, 8.667], [1.105, 1.942, 13.979], [6.089, 2.103, 6.15], [2.906, 4.525, 8.066], [3.165, 1.216, 12.603], [0.042, 10.028, 6.138], [8.915, 1.703, 14.238], [5.687, 3.929, 12.169], [6.75, 5.894, 5.409], [3.219, 5.528, 9.332], [5.5, 8.117, 9.883], [1.043, 8.726, 6.344], [4.024, 9.993, 10.969], [2.514, 9.02, 5.785], [9.442, 9.755, 8.47], [0.724, 1.972, 9.535], [4.476, 9.098, 7.689], [1.568, 8.701, 13.023], [7.927, 3.803, 6.723], [9.584, 7.812, 12.569], [8.487, 1.21, 6.92], [10.094, 3.844, 10.499], [9.822, 2.181, 10.447], [0.017, 8.71, 9.094], [1.712, 5.945, 13.437], [3.513, 2.834, 6.129], [2.575, 2.488, 13.439], [10.283, 0.922, 14.013], [0.571, 7.324, 5.684], [4.574, 1.642, 6.502], [4.758, 7.742, 8.522], [7.53, 8.42, 15.953], [0.992, 3.587, 9.639], [6.276, 0.151, 9.828], [6.381, 9.167, 12.092], [0.358, 5.767, 6.123], [1.996, 1.178, 10.194], [0.516, 9.147, 10.59], [5.62, 6.753, 7.585], [9.351, 6.058, 8.649], [2.224, 5.643, 10.658], [9.079, 4.81, 9.662], [4.083, 9.208, 6.108], [4.683, 5.176, 10.011], [2.602, 5.34, 12.235], [9.804, 0.37, 7.342], [9.658, 7.384, 9.469], [4.896, 7.964, 5.383], [0.142, 5.61, 7.744], [4.504, 1.344, 8.107], [10.167, 10.442, 12.731], [2.561, 3.714, 12.409], [0.369, 1.413, 8.046], [4.37, 0.25, 5.684], [5.339, 5.357, 11.511], [9.456, 5.36, 5.388], [4.099, 5.979, 12.438], [3.315, 7.041, 8.689], [0.212, 8.996, 12.2], [5.598, 9.488, 10.735], [8.207, 6.273, 7.535], [3.06, 4.377, 6.442], [7.349, 2.369, 7.131], [10.356, 9.258, 16.85], [9.901, 5.218, 23.56], [6.404, 8.025, 23.616], [8.123, 3.295, 18.285], [1.155, 9.176, 23.185], [9.903, 10.468, 23.562], [8.152, 3.926, 23.19], [3.723, 5.055, 16.477], [1.153, 7.706, 21.794], [1.151, 5.182, 21.602], [2.902, 5.218, 23.556], [1.129, 2.37, 17.396], [4.692, 3.666, 18.584], [2.903, 1.343, 22.086], [4.262, 9.812, 18.524], [8.155, 9.175, 23.189], [6.4, 2.776, 23.617], [6.402, 1.339, 22.091], [1.152, 3.926, 23.184], [8.15, 2.455, 21.803], [6.799, 9.032, 19.558], [2.904, 6.592, 22.086], [7.984, 7.286, 19.118], [4.661, 10.432, 21.604], [6.886, 7.586, 17.212], [2.904, 8.028, 23.612], [4.658, 5.183, 21.604], [4.653, 3.926, 23.187], [9.935, 3.542, 19.298], [7.721, 9.996, 16.03], [1.104, 2.064, 19.284], [8.153, 7.705, 21.8], [2.124, 3.936, 19.559], [8.178, 5.504, 13.914], [8.152, 5.179, 21.606], [4.687, 1.598, 18.894], [3.043, 8.968, 17.044], [3.427, 5.215, 18.63], [4.655, 7.707, 21.798], [9.901, 1.34, 22.089], [3.184, 6.75, 19.98], [1.519, 10.195, 17.634], [3.152, 10.104, 15.396], [6.427, 2.41, 17.359], [8.152, 10.43, 21.607], [4.978, 3.328, 16.201], [6.402, 5.216, 23.563], [6.541, 1.346, 19.84], [4.248, 7.296, 17.839], [9.804, 6.709, 19.958], [1.151, 10.432, 21.602], [8.481, 5.479, 15.995], [9.906, 8.028, 23.612], [4.879, 8.198, 19.639], [4.656, 9.176, 23.187], [1.151, 2.455, 21.795], [0.502, 5.173, 19.467], [9.037, 7.748, 15.895], [9.965, 1.02, 20.011], [6.249, 6.638, 19.904], [6.404, 6.59, 22.09], [4.653, 2.457, 21.797], [9.902, 6.591, 22.088], [6.403, 10.466, 23.565], [2.904, 10.469, 23.555], [1.521, 5.676, 17.828], [2.901, 2.778, 23.61], [10.434, 5.505, 15.327], [8.196, 0.102, 19.472], [2.949, 1.428, 19.879], [9.903, 2.778, 23.614], [9.154, 9.007, 18.476], [1.279, 7.92, 16.549], [1.832, 6.076, 15.818], [6.332, 2.574, 14.76], [3.533, 8.914, 13.659], [10.172, 5.87, 13.318], [0.141, 0.116, 15.391], [7.466, 3.444, 13.145], [7.413, 7.619, 12.801], [10.13, 4.405, 12.0], [6.586, 7.84, 14.735], [6.351, 5.005, 16.012], [5.223, 6.625, 16.144], [3.94, 1.676, 17.038], [3.318, 2.758, 14.837], [2.108, 1.356, 16.118], [3.528, 7.51, 15.317], [8.339, 5.462, 18.087], [8.612, 1.344, 17.888], [8.669, 3.515, 16.419], [7.76, 1.525, 15.934]]}, "structure_after_r2SCAN": {"cell_angstrom": [10.5, 10.5, 29.0], "elements": "Si Si Si O O O O O Si O O O O O O O O O Si O Si O O O Si O O O O O Si O Si O O Si Si O Si Si Si O O O Si O O O Si O O Si O Si Si O O O O O O O O Si O O O Si Si O Si Si Hf O O Hf Hf O Hf O O O O O O Hf O Hf O Hf Hf O O Hf Hf O O O O Hf O O Hf O O O O Hf Hf Hf O Hf O O O O O Hf O O O O O Hf O Hf Hf O Hf O O O Hf O Hf O O O O O Hf O O O O Sc O Bi Sc O Bi Sc O O O Sc O O Sc O O O O Sc", "tags": "10100011001001011011010010101011010110001111011001101101000110010101100012212221222112122222121212221112112111221111212111212122111122222121112111111111111111111111", "positions_angstrom": [[3.393, 0.987, 10.938], [5.356, 6.507, 6.002], [5.588, 1.515, 9.286], [4.18, 5.397, 5.842], [1.628, 4.806, 5.77], [1.114, 8.47, 7.936], [4.59, 1.989, 10.487], [6.636, 6.323, 11.493], [8.049, 5.33, 6.214], [6.78, 2.412, 8.667], [0.976, 2.094, 13.718], [6.089, 2.103, 6.15], [2.906, 4.525, 8.066], [3.086, 1.137, 12.532], [0.042, 10.028, 6.138], [8.803, 1.421, 14.115], [5.902, 3.852, 11.94], [6.75, 5.894, 5.409], [3.23, 5.529, 9.314], [5.518, 8.113, 9.863], [1.043, 8.726, 6.344], [4.036, 9.98, 10.877], [2.514, 9.02, 5.785], [9.442, 9.755, 8.47], [0.725, 1.985, 9.521], [4.476, 9.098, 7.689], [1.558, 8.492, 12.966], [7.927, 3.803, 6.723], [9.587, 7.812, 12.387], [8.487, 1.21, 6.92], [10.093, 3.848, 10.483], [9.834, 2.184, 10.442], [0.017, 8.71, 9.094], [1.761, 5.763, 13.409], [3.513, 2.834, 6.129], [2.509, 2.48, 13.269], [10.307, 0.914, 13.882], [0.571, 7.324, 5.684], [4.574, 1.642, 6.502], [4.758, 7.742, 8.522], [7.475, 8.52, 15.704], [0.983, 3.602, 9.606], [6.305, 0.151, 9.787], [6.404, 9.182, 12.045], [0.358, 5.767, 6.123], [2.005, 1.178, 10.123], [0.61, 9.135, 10.533], [5.62, 6.753, 7.585], [9.351, 6.058, 8.649], [2.256, 5.679, 10.642], [9.07, 4.804, 9.643], [4.083, 9.208, 6.108], [4.699, 5.142, 9.938], [2.669, 5.257, 12.177], [9.804, 0.37, 7.342], [9.655, 7.387, 9.463], [4.896, 7.964, 5.383], [0.142, 5.61, 7.744], [4.504, 1.344, 8.107], [10.304, 10.42, 12.614], [2.626, 3.632, 12.168], [0.369, 1.413, 8.046], [4.37, 0.25, 5.684], [5.42, 5.289, 11.404], [9.456, 5.36, 5.388], [4.191, 5.812, 12.412], [3.315, 7.041, 8.689], [0.26, 8.949, 12.122], [5.624, 9.492, 10.694], [8.207, 6.273, 7.535], [3.06, 4.377, 6.442], [7.349, 2.369, 7.131], [10.489, 9.341, 16.699], [9.983, 5.101, 23.234], [6.486, 7.908, 23.289], [8.297, 3.096, 17.905], [1.236, 9.059, 22.858], [9.985, 10.351, 23.235], [8.234, 3.808, 22.863], [3.74, 5.075, 16.255], [1.235, 7.589, 21.468], [1.233, 5.065, 21.276], [2.984, 5.101, 23.229], [1.198, 2.472, 17.11], [4.698, 3.589, 18.232], [2.985, 1.226, 21.759], [4.355, 9.845, 18.354], [8.237, 9.058, 22.862], [6.482, 2.658, 23.29], [6.484, 1.222, 21.765], [1.234, 3.809, 22.857], [8.232, 2.338, 21.476], [6.901, 8.894, 19.198], [2.986, 6.475, 21.759], [8.108, 7.134, 18.878], [4.743, 10.314, 21.277], [7.368, 7.246, 16.817], [2.986, 7.911, 23.285], [4.74, 5.066, 21.278], [4.735, 3.809, 22.86], [10.011, 3.292, 19.044], [6.836, 9.946, 16.083], [1.188, 1.855, 18.943], [8.235, 7.588, 21.473], [2.171, 3.84, 19.266], [8.205, 5.616, 13.744], [8.234, 5.062, 21.279], [4.776, 1.494, 18.62], [3.17, 9.055, 16.854], [3.431, 5.11, 18.39], [4.737, 7.59, 21.471], [9.982, 1.223, 21.762], [3.323, 6.716, 19.636], [1.662, 10.364, 17.509], [3.216, 10.108, 15.174], [6.496, 2.388, 17.149], [8.234, 10.313, 21.28], [4.936, 3.299, 16.02], [6.484, 5.099, 23.236], [6.645, 1.221, 19.526], [4.484, 7.44, 17.51], [9.923, 6.6, 19.663], [1.233, 10.314, 21.275], [8.377, 5.44, 15.843], [9.988, 7.911, 23.286], [4.982, 8.156, 19.385], [4.738, 9.059, 22.86], [1.232, 2.338, 21.468], [0.487, 4.975, 19.152], [9.083, 8.59, 15.328], [10.026, 0.85, 19.66], [6.33, 6.543, 19.595], [6.486, 6.473, 21.763], [4.735, 2.34, 21.47], [9.984, 6.474, 21.761], [6.485, 10.349, 23.238], [2.986, 10.352, 23.228], [1.539, 5.61, 17.585], [2.983, 2.661, 23.283], [10.33, 5.861, 15.268], [8.256, -0.034, 19.141], [3.044, 1.381, 19.6], [9.985, 2.661, 23.287], [9.249, 8.862, 18.21], [1.394, 8.004, 16.486], [1.846, 6.141, 15.651], [6.212, 2.491, 14.54], [3.555, 8.894, 13.476], [10.196, 5.975, 13.233], [0.399, 0.22, 15.235], [7.541, 3.429, 13.129], [7.439, 7.572, 12.682], [10.139, 4.424, 11.97], [6.537, 7.795, 14.544], [6.323, 4.937, 15.709], [5.223, 6.584, 15.841], [4.028, 1.571, 16.765], [3.25, 2.792, 14.654], [2.125, 1.369, 15.885], [3.523, 7.501, 15.098], [8.499, 5.226, 17.936], [8.716, 1.113, 17.431], [8.66, 3.5, 16.026], [7.478, 1.289, 15.68]]}, "run_times": ["melt and quench of 2 cells with the learned potential PET-MAD, 64 runs (164 atoms): 3,296 to 5,388 s each on 4 vCPUs (AMD EPYC).", "r²SCAN relaxation, 126 runs (164 atoms): 92 to 1,962 s each on 16 vCPUs (AMD EPYC, Intel Xeon).", "HSE06 single point, 4 runs (164 atoms): 405 to 858 s each on 16 vCPUs (AMD EPYC, Intel Xeon)."]}